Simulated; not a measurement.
{"formula": "SrCuScSe2S", "space_group": "Cmcm", "property": "doping limits", "method": {"name": "r²SCAN supercells of the charged native defects, at one k-point, corrected for their size, and set against HSE06's band edges", "program": "VASP 6.6.1, with our DFT code for the band edges and the permittivity, and pydefect 0.10.1 for the correction", "known_error": "Where two crystals' limits differed by 0.75 eV or more, the one with the lower value had reached the higher measured carrier density in 26 of 26 p-type pairs, mostly against three oxides, and 36 of 47 n-type ones, and in wide gaps the limits can be too hopeful by 0.7 eV or more."}, "notes": ["A limit is the Fermi level at which the first of these native defects costs nothing, and says nothing of whether a dopant dissolves or is shallow.", "The remaining notes are on the crystal's structure and ground state.", "r²SCAN puts Cu's and Ag's filled d levels too high, so such a compound's gap is typically 0.6 to 1.1 eV too narrow, and can close."], "values": {"host_band_gap_eV": 1.62, "p_type_limit_above_valence_band_eV": -0.58, "n_type_limit_below_conduction_band_eV": 0.46, "growth_for_these_limits": "the best for each doping"}, "structure": {"cell": {"a": 3.935, "b": 13.292, "c": 9.914}, "sites": [["Sr", "4c", 0, 0.2606, 0.25], ["Cu", "4c", 0, 0.5253, 0.25], ["Sc", "4a", 0, 0, 0], ["Se", "8f", 0, 0.3635, 0.5564], ["S", "4c", 0, 0.9319, 0.25]], "relaxed_in": "r²SCAN", "starting_structure": "a calculated one from the Open Quantum Materials Database"}, "ground_state": {"method": "r²SCAN", "program": "our DFT code", "energy_above_hull_meV_per_atom": 0, "magnetic_order": "none"}, "notes_on_the_results": {"notes": ["The limits are from vacancies of Sr, Cu, Sc, Se and S; interstitial Sr, Cu, Sc, Se and S; the antisites S on Sr, S on Cu, S on Sc, Se on Sr, Se on Cu, Se on Sc, Sr on S, Sr on Se, Sr on Cu, Cu on S, Cu on Se, Sc on S, Sc on Se, Sc on Sr, Sc on Cu, Sr on Sc, Cu on Sr and Cu on Sc. Net charges are in brackets, with any spin. With its electrons paired, each is taken at its usual charges, or, if it has none, at growing charges of both signs, up to one that is too great for it, and beyond 4 only as far as its ions' full charges lead. Unpaired electrons are tried where one of those states has a level for them. A listed state needn't be the defect's stable one anywhere in the gap, and at a high charge may include carriers that the host traps beside it. The supercell has 60 atoms, and its images lie 9.9 Å apart. There, at one mean-value k-point, away from Γ, VASP relaxed 149 defect structures with PBEsol, and then, with r²SCAN, each defect's best at each charge that it held. A relaxation stops, often at its first step in the second functional, once it is predicted to gain under 4 meV more in the first or 8 meV in the second, and that gain is counted. One that runs out of steps may have up to 50 meV left. The size correction (after Kumagai and Oba) uses a static permittivity of 14 to 21 by axis.", "Aligned by the mean electrostatic potential, HSE06's valence-band top lies 0.49 eV below r²SCAN's, and its conduction-band bottom 0.15 eV above r²SCAN's, whose gap is 0.98 eV with the supercell's settings. The chemical potentials are bounded by the crystal's competing phases, calculated in our DFT code with r²SCAN at 0 K. Any lower form of its own formula is ignored.", "p-type limit: −0.58 eV, counted from the valence-band top into the gap, and so inside the band. Only with the Fermi level there would interstitial Cu (+) and Sc on Cu (2+) cost nothing. This is in the growth that favours p-type doping most, with chemical potentials, counted from the elements at 0 K, of −4.75 eV for Sr, −0.42 eV for Cu, −5.06 eV for Sc, 0.00 eV for Se and −0.33 eV for S, in equilibrium with elemental Se, solid SrSe from the Materials Project and solid SrSc₂S₄ from the Materials Project.", "In that growth, with the Fermi level at the valence-band top, the formation energies, in the order in which the donors would pin it, are 0.58 eV for interstitial Cu (+), 1.16 eV for Sc on Cu (2+), 1.70 eV for the Se vacancy (2+), 2.81 eV for Se on Cu (3+), 2.03 eV for the S vacancy (2+), 3.41 eV for S on Cu (3+), 1.15 eV for Sc on Sr (+), 3.69 eV for interstitial Sc (3+), 2.56 eV for Se on Sr (2+), 2.64 eV for Se on Cu (2+, spin 1/2), 5.48 eV for Sr on Se (4+), 7.09 eV for Sc on Se (5+), 1.51 eV for Se on Sc (+), 8.21 eV for Sc on S (5+), 6.73 eV for Sr on S (4+), 6.90 eV for Sc on Se (4+, spin 1/2), 5.76 eV for Sr on Se (3+, spin 1/2), 7.72 eV for Sc on S (4+, spin 1/2), 2.07 eV for Se on Sr (+, spin 1/2), 6.57 eV for Sc on Se (3+), 4.61 eV for interstitial Sc (2+, spin 1/2), 7.01 eV for Sr on S (3+, spin 1/2), 7.12 eV for Sc on S (3+), 2.55 eV for S on Sc (+), 5.19 eV for interstitial Sr (2+), 2.69 eV for Se on Cu (+), 2.83 eV for the S vacancy (+, spin 1/2), 6.16 eV for Sr on Se (2+), 3.42 eV for Cu on S (+), 3.44 eV for Cu on Se (+), 3.57 eV for Sr on Cu (+), 7.22 eV for Sc on Se (2+, spin 1/2), 7.64 eV for Sr on S (2+), 7.87 eV for Sc on S (2+, spin 1/2), 8.47 eV for Sc on Se (+, spin 1) and 9.00 eV for Sc on S (+, spin 1). Where a defect costs more at a greater charge, by these energies it never takes that charge with the Fermi level in the gap. Interstitial Cu (+) has 3 Se at 2.38 Å, 1 S at 2.39 Å and 1 Sc at 2.72 Å.", "n-type limit: 0.46 eV, counted from the conduction-band bottom into the gap. With the Fermi level there, the Cu vacancy (−) costs nothing. This is in the growth that favours n-type doping most, with chemical potentials, counted from the elements at 0 K, of −3.85 eV for Sr, 0.00 eV for Cu, −3.65 eV for Sc, −0.90 eV for Se and −1.26 eV for S, in equilibrium with elemental Cu, solid SrSe from the Materials Project, solid SrSc₂S₄ from the Materials Project and solid SrSc₂Se₄ (structure by analogy).", "In that growth, with the Fermi level at the conduction-band bottom, the formation energies, in the order in which the acceptors would pin it, are −0.46 eV for the Cu vacancy (−), −0.71 eV for the Sr vacancy (2−), 0.12 eV for the Sc vacancy (3−), 0.62 eV for Cu on Sc (2−), 0.32 eV for Cu on Sr (−), 0.43 eV for Sr on Sc (−), 1.36 eV for the Sc vacancy (2−, spin 1/2), 3.17 eV for Se on Sr (4−), 2.48 eV for Se on Sc (3−), 2.48 eV for S on Sc (3−), 3.34 eV for S on Sr (4−), 2.53 eV for Se on Sr (3−, spin 1/2), 2.86 eV for S on Sr (3−, spin 1/2), 2.11 eV for Se on Sr (2−), 1.29 eV for Cu on Sc (−, spin 1/2), 3.02 eV for S on Sr (2−), 3.03 eV for Se on Sc (2−, spin 1/2), 3.25 eV for S on Sc (2−, spin 1/2), 3.63 eV for interstitial S (2−), 4.12 eV for interstitial Se (2−), 2.62 eV for Se on Sr (−, spin 1/2), 3.38 eV for Se on Sc (−), 3.51 eV for S on Sr (−, spin 1/2), 4.43 eV for S on Sc (−) and 8.75 eV for Sc on S (−). Where a defect costs more at a greater charge, by these energies it never takes that charge with the Fermi level in the gap. Around the Cu vacancy (−), its 2 nearest S (at first 2.33 Å away) move about 0.05 Å outwards, and its 2 nearest Se (at first 2.42 Å away) move by under 0.05 Å on average.", "S on Sr (2+), S on Sr (+), S on Cu (+), S on Cu (2+), S on Sc (3+), S on Sc (2+), Se on Sr (4+), Se on Sr (3+), Se on Sc (3+), Se on Sc (2+), Cu on S (3+), Cu on S (2+), Cu on Se (3+) and Cu on Se (2+) are left out, since each doesn't hold that charge here, and takes electrons from the valence band or from distant atoms. The S vacancy (2−), the S vacancy (−), the Se vacancy (2−), the Se vacancy (−), interstitial S (−), interstitial Se (−), S on Sc (5−), S on Sc (4−), Se on Sc (5−), Se on Sc (4−), Sr on S (2−), Sr on S (−), Sr on Se (2−), Sr on Se (−), Cu on S (−), Cu on Se (−), Sc on S (3−), Sc on S (2−) and Sc on Se (−) are left out, since each doesn't hold that charge here, and gives electrons to the conduction band or to distant atoms. Whether a defect holds a charge was tested only in PBEsol or r²SCAN, so a state that is left out might be held with the Fermi level between r²SCAN's band edge and HSE06's. The p-type limit lies beyond r²SCAN's own band edge, so such a state could pin the Fermi level sooner. A hole or an electron in a wide orbital that is made of a band's own states is taken to move with that band's edge from r²SCAN to HSE06. The formation energies above include that change, which is 0.98 eV for Se on Sr (2+), 0.49 eV for Se on Sr (+, spin 1/2) and 0.49 eV for the Sc vacancy (2−, spin 1/2)."]}, "run_times": {"this_property": ["Our DFT code, r²SCAN single point (12 atoms, 48 k-points): 14 s on 4 vCPUs (Intel Xeon).", "Our DFT code, HSE06 single point with band energies (12 atoms, 81 k-points, bands at 1 k-point): 94 s on 16 vCPUs (AMD EPYC).", "Our DFT code, r²SCAN single point with band energies (12 atoms, 96 k-points, bands at 4 k-points): 33 s on 4 vCPUs (Intel Xeon).", "Our DFT code, r²SCAN DFPT Γ-point phonons, permittivity and Born charges with their ground state (12 atoms, 96 k-points, further k-points of its own for the field's response): 53 s on 16 vCPUs (AMD EPYC).", "pydefect, finite-size charge corrections, 212 runs: 2 to 4 s each on 4 vCPUs, summing to 8.5 min.", "Its runs, timed or not, include those on the perfect crystal, and any on an element, but not those behind its hull of competing phases."]}}